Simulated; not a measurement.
{"formula": "Ca3Al3NbSi2O14", "space_group": "P321", "property": "band gap", "method": {"name": "HSE06, without phonons or spin–orbit coupling, but for the values that name the coupling", "program": "dft", "known_error": "In our tests on 35 oxides of early transition metals to which it gave over 4 eV, HSE06's gap was always wider than the measured one, mostly an edge of absorption, by 1.0 eV on average."}, "notes": ["HSE06's band edges were sought on its k-mesh, at points where the ground state's bands lie at or near their edges, and where its own levels pointed to a narrower gap. So a place that symmetry doesn't fix is usually taken from those bands, and is only rough.", "Coordinates of k are in the reciprocal axes of the conventional cell."], "values": {"band_gap_eV": 5.6, "gap_type": "indirect", "valence_top_at": "near k = (0, 0, 0.33)", "conduction_bottom_at": "Γ", "least_direct_gap_eV": 5.68, "least_direct_gap_at": "M", "band_gap_with_spin_orbit_eV": 5.59}, "structure": {"cell": {"a": 8.01, "c": 4.912}, "sites": [["Ca", "3e", 0.4232, 0, 0], ["Al", "3f", 0.7435, 0, 0.5], ["Nb", "1a", 0, 0, 0], ["Si", "2d", "1/3", "2/3", 0.4558], ["O", "2d", "1/3", "2/3", 0.7812], ["O", "6g", 0.0904, 0.2269, 0.7579], ["O", "6g", 0.155, 0.6835, 0.3197]], "relaxed_in": "r²SCAN", "starting_structure": "a calculated one from the Materials Cloud three-dimensional crystals database, as copied in the data set Massive Atomic Diversity"}, "ground_state": {"method": "r²SCAN", "program": "dft", "energy_above_hull_meV_per_atom": 17, "band_gap_eV": 4.47, "magnetic_order": "none"}, "notes_on_the_results": {"notes": ["The gap with spin–orbit coupling is HSE06's, less the 0.01 eV that the coupling takes from the gap in r²SCAN on this structure."]}, "run_times": {"this_property": ["HSE06 single point with band energies (23 atoms, 36 k-points, bands at 5 k-points): 1.7 min on 16 vCPUs (Intel Xeon).", "r²SCAN+SOC single point with band energies (23 atoms, 36 k-points, with a search for the band edges): 5.3 min on 16 vCPUs (AMD EPYC).", "Together these used 1.9 vCPU-hours.", "Of these, the runs added for a study of the band edges with spin–orbit coupling used 84 vCPU-minutes."]}}